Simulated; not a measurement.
{"formula": "FrFeCl3", "space_group": "C2/c", "property": "band gap", "method": {"name": "HSE06, without phonons or spin–orbit coupling, but for the values that name the coupling", "program": "dft", "known_error": "In our tests on 44 magnetic insulators of 3d metals, HSE06 missed the measured gap, mostly an edge of absorption, by 0.7 eV on average, and was usually too wide."}, "notes": ["Whether the gap is direct is judged in the zone of the magnetic cell, which is twice as large as the crystal's primitive cell and folds its bands.", "Excitations within a partly filled d shell can absorb light far below this gap.", "That is with the moments along c, and is only an estimate, since a magnet's band edges may be other states in the two methods.", "The remaining notes are on the crystal's structure and ground state.", "Nearly all the compounds of Fr from which the hull is built are copies of like elements' compounds, so a missing competing phase is likelier than usual.", "r²SCAN+U+rVV10 can choose the wrong magnetic order, or give one to a crystal that really has none.", "With a U, an order of the d orbitals can distort a crystal far more than it really does."], "values": {"band_gap_eV": 3.6, "gap_type": "indirect, but nearly direct", "least_direct_gap_eV": 3.63, "band_gap_with_spin_orbit_eV": 3.59, "sizes_of_the_largest_moments_within_atomic_spheres_μB": {"Fe": 3.6}}, "structure": {"cell": {"a": 7.277, "b": 12.679, "c": 6.028, "beta": 90.97}, "sites": [["Fr", "4e", 0, 0.3328, 0.25], ["Fe", "4a", 0, 0, 0], ["Cl", "4e", 0, 0.8427, 0.25], ["Cl", "8f", 0.2355, 0.0783, 0.2448]], "relaxed_in": "r²SCAN+U+rVV10 (U = 2.5 eV on Fe)", "starting_structure": "a guess, made by putting other elements into another crystal's structure, with its cell estimated from like compounds, by learned potentials and a fit to DFT's volumes"}, "ground_state": {"method": "r²SCAN+U+rVV10", "program": "dft", "energy_above_hull_meV_per_atom": 0, "band_gap_eV": 2.98, "band_gap_with_spin_orbit_eV": 2.97, "magnetic_order": "antiferromagnetic"}, "notes_on_the_results": {"notes": ["The gap with spin–orbit coupling is HSE06's, less the 0.01 eV that the coupling takes from the gap in r²SCAN+U+rVV10 on this structure.", "The remaining notes are on the crystal's structure and ground state.", "The crystal's relaxation began in space group P6_3/mmc with 10 atoms in the primitive cell, and didn't keep that symmetry."]}, "run_times": {"this_property": ["HSE06 single point with band energies (20 atoms, 12 k-points, bands at 1 k-point, spin-polarised): 60 s on 32 vCPUs (AMD EPYC)."]}}